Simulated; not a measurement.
{"formula": "RaMn2P2", "space_group": "I4/mmm", "property": "relaxed structure and formation energy", "method": {"name": "r²SCAN", "program": "dft", "known_error": "On compounds other than oxides and halides in our tests, it missed measured formation enthalpies by 0.06 eV per atom and volumes by 1.6% on average."}, "notes": ["DFT took every step of the relaxation. No distortion of lower symmetry was looked for, except any that an order of spins or orbitals brings, so the crystal may be unstable against one.", "The values with spin–orbit coupling rest on a further run, with no atom moved and the spins started along c. All the others leave it out.", "The hull is built from a list of measured and predicted phases of these elements, in the same method. Most of those were relaxed by a learned potential and then loosely by DFT, which in a few left the potential's cell as it was.", "In our tests the cohesive energies of 22 transition metals missed by 0.4 eV per atom on average, and a compound carries its elements' errors in proportion.", "The formation energy is relative to bcc Ra, antiferromagnetic δ-Mn (lower in r²SCAN than its usual form) and black P (measured enthalpies usually start from red P or else from white P, which lies higher).", "Our list of phases has no other structure of this formula, so none was compared.", "Nearly all the compounds of Ra from which the hull is built are copies of like elements' compounds, so a missing competing phase is likelier than usual.", "Radium has no stable isotope, so this crystal is radioactive.", "r²SCAN can choose the wrong magnetic order, or give one to a crystal that really has none."], "caution": "Some of these results are doubtful; see the notes after them.", "values": {"formation_energy_eV_per_atom": -0.999, "energy_above_hull_meV_per_atom": 0, "cohesive_energy_eV_per_atom": 3.94, "band_gap_eV": 0.63, "gap_is_direct": false, "least_direct_gap_eV": 0.73, "density_g_per_cm3": 5.94, "volume_Å3_per_atom": 22.25, "magnetic_order": "antiferromagnetic", "kind_of_order_is_decided_in_this_method": true, "net_moment_μB_per_formula_unit": 0.0, "formation_energy_with_spin_orbit_eV_per_atom": -0.999, "band_gap_with_spin_orbit_eV": 0.62, "dimensions_of_bonding": 3, "is_polar": false, "nearest_neighbours_Å": {"Mn–P": 2.45, "Ra–P": 3.5}, "neighbours": {"Ra": "8 P at 3.50 Å [RaP₈ cube]", "Mn": "4 P at 2.45 Å and 4 Mn at 2.88 Å [MnP₄ tetrahedron]", "P": "4 Mn at 2.45 Å and 4 Ra at 3.50 Å"}, "shortest_distances_of_other_pairs_Å": {"Ra–Mn": 3.92}, "lowest_mixture_of_other_formulas": [{"formula": "Mn2P", "space_group": "Pnma", "share_of_atoms": 0.6, "formation_energy_eV_per_atom": -0.553, "structure_is_by_analogy": true}, {"formula": "Ra5P4", "space_group": "Cmce", "share_of_atoms": 0.225, "formation_energy_eV_per_atom": -1.086, "structure_is_by_analogy": true}, {"formula": "Ra3P4", "space_group": "Fdd2", "share_of_atoms": 0.175, "formation_energy_eV_per_atom": -1.027, "structure_is_by_analogy": true}], "energy_above_that_mixture_meV_per_atom": -243}, "structure": {"cell": {"a": 4.08, "c": 13.367}, "sites": [["Ra", "2a", 0, 0, 0], ["Mn", "4d", 0, 0.5, 0.25], ["P", "4e", 0, 0, 0.3513]], "relaxed_in": "r²SCAN", "before_relaxation": {"source": "a guess, made by putting other elements into another crystal's structure, with its cell estimated from like compounds, by learned potentials and a fit to DFT's volumes", "space_group": "I4/mmm", "cell": {"a": 3.972, "c": 12.939}, "sites": [["Ra", "2a", 0, 0, 0], ["Mn", "4d", 0, 0.5, 0.25], ["P", "4e", 0, 0, 0.35]]}}, "notes_on_the_results": {"notes": ["Through its 8 P, Ra shares faces with 4 Ra, edges with 4 Ra and 8 Mn, and corners with 16 Mn. Through its 4 P, Mn shares edges with 4 Ra and 4 Mn, and corners with 8 Ra and 4 Mn (Mn–P–Mn 113°).", "The Mn₂P in the mixture lies 18 meV per atom below a measured form, which is in space group P-62m (COD 1539073).", "The relaxed crystal is itself among the listed phases, one built by analogy with a form of BaMn₂P₂.", "The band gap is indirect, from a point near k = (0.04, 0.04, 0) to a point near k = (0, 0, 0.67). The least direct gap lies at a point near k = (0, 0, 0.67). Here k is in the reciprocal axes of the conventional cell.", "Without a U, the gap in r²SCAN of a compound with moments on an open d shell can be several times too narrow."]}, "run_times": {"relaxation_and_ground_state": ["r²SCAN single point, 10 runs (spin-polarised): from 13 s (5 atoms, 100 k-points) to 57 s (5 atoms, 400 k-points) on 4 vCPUs (Intel Xeon), summing to 5.6 min.", "r²SCAN single point (10 atoms, 144 k-points, spin-polarised, light settings): 8 s on 16 vCPUs (AMD EPYC).", "r²SCAN relaxation, 2 runs (5 atoms, spin-polarised): 98 s (147 k-points, 5 steps) and 1.9 min (400 k-points, 6 steps) on 4 vCPUs (Intel Xeon).", "r²SCAN relaxation (10 atoms, 100 k-points, spin-polarised, 5 steps): 24 s on 16 vCPUs (Intel Xeon).", "r²SCAN single point with band energies, 4 runs (5 atoms, spin-polarised): from 20 s (100 k-points, bands at 11 k-points) to 70 s (400 k-points, bands at 128 k-points) on 4 vCPUs (Intel Xeon), summing to 2.9 min.", "r²SCAN+SOC single point with band energies (5 atoms, 100 k-points, bands at 11 k-points): 1.8 min on 4 vCPUs (Intel Xeon).", "Together these used 64 vCPU-minutes."]}}